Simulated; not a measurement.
{"property": "capture of carriers at a defect's level", "host": "β-Si₃N₄", "formula": "Si3N4", "space_group": "P6_3/m", "defect": "Pd on a site of Si", "symbol": "Pd_Si", "level": "(-2/-3)", "series": ["Capture at the levels of Pd_Si in β-Si₃N₄", "Capture at the (-2/-3) level of Pd_Si in β-Si₃N₄, alone and with a neighbouring defect", "Capture at the (-2/-3) level of defects on a site of Si in β-Si₃N₄", "Capture at the (-2/-3) level of Pd on a cation's site, in several hosts"], "method": "Every value is calculated by DFT, and not measured, in our plane-wave PAW DFT code. Each is under its method's name: the screened hybrid HSE06; DD-r²SCAN, which is r²SCAN with a share of 1/ε∞ = 0.248 of unscreened exact exchange; the middle-range hybrid HISS; or plain r²SCAN, whose gap is too narrow. The cell has 168 sites, on r²SCAN's lattice, with one mean-value k-point and smooth cutoffs centred on 480 eV (HSE06 and HISS) and 510 eV (DD-r²SCAN and r²SCAN). Each charge's start came from a search of many sites, shapes and spins in r²SCAN and HSE06. HSE06 relaxed those starts. To find two states that a downhill path joins, one charge's structure is then given the other charge and relaxed. Each method relaxed both states at those spins, and followed each along the line through the minima, with closed shells kept unpolarised. Lower electronic states were searched for at both minima's structures, and not at the other points. The points take a looser SCF tolerance than the default, which moved a test's energy by under 0.2 meV. Where the carrier leaves its orbital on the defect, the difference of the two curves is extended as a straight line. Levels have Kumagai and Oba's correction (Phys. Rev. B 89, 195205), and count from that method's own band edges. The ions beyond the cell are added, as a second vibration that a point charge displaces, to the relaxation energies, Huang–Rhys factors, light, barriers and cross-sections. Cross-sections follow Alkauskas, Yan and Van de Walle (Phys. Rev. B 90, 075202), on each method's anharmonic curves. All take HSE06's electron–phonon coupling with the bands within 26 meV of the edge, uncorrected for the cell's charge, and a point charge's Sommerfeld factor at HSE06's harmonic mean mass. That analysis is by our own code. There is no spin–orbit coupling, dispersion term, vibrational entropy or narrowing of the gap by vibrations.", "lab_check": {"result": "This kind missed most of the marks that were set before it was compared with measurements. Only its levels passed. The figures are HSE06's, mostly for Si, Ge and GaN, and no gate oxide or silicon nitride was checked.", "levels": "Passed in HSE06 and DD-r²SCAN, and missed in the other two. 55 of 57 were found, and missed by 0.13 eV on average (10% of the gap), and by up to 0.67. DD-r²SCAN's missed by 0.13, HISS's by 0.18 and r²SCAN's by 0.28. Differences within a host missed by 0.14 eV, which is 90% of their mean size, though those over 0.2 eV had the right sign in 93% of pairs. The only three in oxides (Ga₂O₃ and ZnO) were all about 0.4 eV too shallow (34 to 71% of their depth). HSE06's gaps of GaN and AlN are 8% too narrow, and the other hybrids' 5 to 16% too wide. Oxides' gaps may be further off.", "relaxation_energies": "Missed. 20 were too large by 0.17 eV on average (53% of the measured mean), as an offset and not a factor, and the other hybrids' were larger still. In GaN about 0.07 eV of that comes from how the measured ones are defined. Changes within a host were good to 28%, and those over 0.1 eV had the right sign in 96% of pairs. Ten phonon energies were 37% too low, largely as they leave out the ions beyond the cell.", "light": "Missed. All 16 energies were too low, by 0.45 eV on average (17%; DD-r²SCAN's missed by 12% and HISS's by 11%) and by up to 1.3 in ZnO, though changes over 0.2 eV within a host all had the right sign. Ten widths in GaN were within 11% on average, but their order was unreliable.", "cross_sections": "Missed badly. 30 of 44 got a value. The 16 that release under three times their relaxation energy were off by a median factor of 10, and by up to 10⁵. The other 14 were off by a median factor of about 6,000, and by up to 10¹⁰ or more, nearly all too low, as were all 7 at attractive centres.", "barriers": "Missed. The cross-sections' own had a value for only 11, which missed by 0.02 eV on average, or as much as their size. Of the 16 classical barriers on the curves, 8 were under 0.1 eV, and the rest were 0.12 to 2.3 eV. So a high barrier or a small cross-section here doesn't show that the real capture is slow."}, "known_error": "A random sample, of 69 levels of 25 defects, was repeated in HSE06 in a cell about twice as large, at one k-point. In gaps over 2 eV the levels moved by 0.3% of the gap on average, the relaxation energies by 1.5% of their mean and the barriers by 5% of theirs. In narrower gaps those were 1.3%, 7% and 27%, the last mostly in a few cases. Cross-sections typically moved under twofold, but at worst by over 10⁵ (in Ge). By the later, fuller set of those repeats, about one in nine distances between the minima, and one in seven Huang–Rhys factors, moved by 10% or more. Searching 26 crossings in all coordinates changed their barriers by about 20% of their mean, and lowered 5 by over 0.1 eV. In a small cell, VASP's HSE06 repeated 172 sums of the two relaxation energies to 0.3% of their mean in the wider gaps, and to 0.5% in the narrower. In one more it ended in another electronic state, and was 55% higher. A barrier that rests on an extended curve is rough. Searching 47 defects again, with three times the random moves, found a state that was over 0.1 eV lower at 5 of their 154 stable charges (3%), all in oxides.", "definitions": "Q is the mass-weighted distance along the straight line from the higher charge's minimum (x = 0) to the lower's (x = 1). A charge's relaxation energy is its energy at the other's structure above its own minimum. Its phonon energy is from the cell's curvature along Q about that minimum, and its Huang–Rhys factor counts the phonons in its relaxation. A barrier on the curves is the least classical energy at which the two states meet, with the carrier at its band's edge. Tunnelling or a crossing off the line can make a real activation energy far lower, and a repulsive centre's field adds to it. Marcus's is (released − λ)²/4λ, for the mean relaxation energy λ, where the two are within twofold. A capture is inverted if it releases more than the final charge's relaxation energy. Light's energies are vertical ones, between the level and that band's edge. They're given where they lie in the gap and both charges keep the carrier on the defect, and don't show that it glows. A width is at half height, for a Gaussian. It takes one vibration along the line for all those in the cell, and so is narrower than they would give wherever soft and stiff ones both take part. A cross-section is for direct capture by many phonons alone, into one final structure, and is the coefficient over √(3kT/m), with the density-of-states mass. It leaves out capture through excited or hydrogen-like states, other vibrations, Auger capture and light, so a real one can be far larger. The carrier is taken to be in its band, though many oxides trap holes by themselves. A host's atom between the sites, with an empty site beside it, has sometimes just swung aside by about 1 Å, with its bonds whole. A small v is a vacancy.", "notes_with_values_in_HSE06_unless_they_name_another_method": ["Some of these results are doubtful; see the notes after them."], "band_gap_eV": {"HSE06": 5.77, "DD-r²SCAN": 6.95, "HISS": 6.62, "r²SCAN": 4.99}, "level_above_valence_band_eV": {"HSE06": 4.01, "DD-r²SCAN": 4.78, "HISS": 4.75, "r²SCAN": 3.37}, "distance_between_the_minima_u½Å": {"HSE06": 5.87, "DD-r²SCAN": 4.69, "HISS": 3.73, "r²SCAN": 6.28}, "longest_move_of_an_atom_Å": {"HSE06": 0.66, "DD-r²SCAN": 0.41, "HISS": 0.32, "r²SCAN": 0.7}, "part_of_each_relaxation_energy_from_ions_beyond_the_cell_eV": 0.21, "states": [{"charge": -2, "net_spin_μB": 2, "structure_in_HSE06": "One Pd lies on a 4-fold site of Si, with 4 N at 2.04 to 2.06 Å.", "relaxation_energy_eV": {"HSE06": 1.59, "DD-r²SCAN": 1.24, "HISS": 1.05, "r²SCAN": 1.55}, "phonon_energy_meV": {"HSE06": 24, "DD-r²SCAN": 23, "HISS": 24, "r²SCAN": 24}, "Huang_Rhys_factor": {"HSE06": 60.0, "DD-r²SCAN": 48.0, "HISS": 36.0, "r²SCAN": 59.0}}, {"charge": -3, "net_spin_μB": 1, "structure_in_HSE06": "One Pd lies 0.46 Å from a 4-fold site of Si, with 4 N at 2.01 to 2.26 Å and 1 Si at 2.41 Å. Of the host's other atoms, these have drawn together: Si–N from 3.11 to 2.13 Å.", "relaxation_energy_eV": {"HSE06": 0.82, "DD-r²SCAN": 0.76, "HISS": 0.73, "r²SCAN": 0.9}, "phonon_energy_meV": {"HSE06": 26, "DD-r²SCAN": 20, "HISS": 21, "r²SCAN": 30}, "Huang_Rhys_factor": {"HSE06": 25.0, "DD-r²SCAN": 29.0, "HISS": 27.0, "r²SCAN": 25.0}}], "electron_capture": {"reaction": "Pd_Si(-2) + e⁻ → Pd_Si(-3)", "centre": "repulsive", "energy_released_eV": {"HSE06": 1.75, "DD-r²SCAN": 2.17, "HISS": 1.88, "r²SCAN": 1.62}, "barrier_rests_on_an_extended_curve_in": "HISS", "barrier_on_the_curves_eV": {"HSE06": "not found, as the level stops moving", "DD-r²SCAN": "not found, as the level stops moving", "r²SCAN": "not found, as the level stops moving"}, "Marcus's_barrier_eV": {"HSE06": 0.06, "DD-r²SCAN": 0.34, "HISS": 0.27, "r²SCAN": 0.03}, "emitted_light_eV": {"HSE06": 0.93, "DD-r²SCAN": 1.41, "HISS": 1.15, "r²SCAN": 0.72}, "its_width_at_0_K_eV": {"HSE06": 0.4, "DD-r²SCAN": 0.41, "HISS": 0.43, "r²SCAN": 0.4}, "absorbed_light_that_frees_the_carrier_eV": {"HSE06": 3.34, "DD-r²SCAN": 3.41, "HISS": 2.93, "r²SCAN": 3.17}, "no_cross_section": "The curves give none."}, "hole_capture": {"reaction": "Pd_Si(-3) + h⁺ → Pd_Si(-2)", "centre": "attractive", "energy_released_eV": {"HSE06": 4.01, "DD-r²SCAN": 4.78, "HISS": 4.75, "r²SCAN": 3.37}, "barrier_rests_on_an_extended_curve_in": "HSE06, DD-r²SCAN and HISS", "barrier_on_the_curves_eV": {"HSE06": "over 2.5", "DD-r²SCAN": "over 2.5", "HISS": "over 2.5"}, "Marcus's_barrier_eV": {"HSE06": 1.64, "DD-r²SCAN": "over 2.5", "HISS": "over 2.5", "r²SCAN": 0.94}, "emitted_light_eV": {"HSE06": 2.43, "DD-r²SCAN": 3.54, "HISS": 3.7, "r²SCAN": 1.82}, "its_width_at_0_K_eV": {"HSE06": 0.49, "DD-r²SCAN": 0.51, "HISS": 0.51, "r²SCAN": 0.47}, "absorbed_light_that_frees_the_carrier_eV": {"HSE06": 4.83, "DD-r²SCAN": 5.55, "HISS": 5.48, "r²SCAN": 4.27}, "doubts_on_the_cross_section": "An attractive centre often captures much faster through its hydrogen-like states.", "direct_multiphonon_cross_section_at_300_K_cm²": {"HSE06": 9.5e-24, "r²SCAN": 1.1e-19}, "in_HSE06": {"coupling_eV_per_u½Å": 0.072, "coupling_taken_at": "Pd_Si(-2)", "Sommerfeld_factor_at_300_K": 62.0, "coefficient_at_300_K_cm³_per_s": 1.1e-16, "cross_section_cm²": {"150 K": 5.2e-24, "450 K": 2.6e-23}, "its_activation_energy_near_300_K_eV": 0.05}}, "agreement_between_methods": {"the_level_lies": {"in the gap's upper half": "HSE06, DD-r²SCAN, HISS and r²SCAN"}, "the_electron's_capture_is": {"inverted": "HSE06, DD-r²SCAN, HISS and r²SCAN"}, "the_hole's_capture_is": {"inverted": "HSE06, DD-r²SCAN, HISS and r²SCAN"}, "range_of_λ_among_the_hybrids_as_percent_of_its_mean": 30}, "atoms_in_HSE06": {"orbital_that_takes_the_carrier": "By Löwdin's projections at x = 0.5 and one k-point, which can make like atoms differ, it has 58% on Pd1 (mostly d), 10% on N3 (mostly p), 9% on N1 (mostly p) and 7% on N2 (mostly p), and 1% on the half of the atoms that is furthest from the defect.", "bonds_and_near_distances_that_change_most_Å_from_-2_to_-3": ["Si2–N2 2.975 → 2.126", "Si1–Pd1 2.988 → 2.407", "N1–Pd1 2.036 → 2.263", "Si2–N5 1.750 → 1.894", "Si1–N2 1.622 → 1.735", "N4–Pd1 2.060 → 2.131"], "columns": "atom | place at x = 0, in Å from the defect's middle | move to x = 1, in Å | moments at x = 0 and 1, in μB | Bader charges likewise", "nearest_atoms": ["Pd1 | 0.00 0.00 0.00 | 0.16 -0.15 -0.38 | 1.23 0.64 | 0.80 0.35", "N1 | -0.80 -0.47 1.81 | 0.04 0.03 -0.14 | 0.09 0.01 | -2.20 -2.28", "N2 | -0.80 -0.47 -1.81 | -0.50 0.42 -0.01 | 0.09 0.03 | -2.20 -2.19", "N3 | 1.93 -0.67 0.00 | 0.13 0.08 0.05 | 0.15 0.04 | -2.14 -2.20", "N4 | 0.42 2.02 0.00 | 0.00 -0.08 -0.03 | 0.15 0.13 | -2.13 -2.15", "Si1 | 0.19 0.06 -2.98 | -0.05 0.06 0.21 | 0.01 0.01 | 3.20 3.09", "Si2 | -3.18 1.29 -1.45 | 0.16 -0.12 -0.03 | 0.00 0.00 | 3.19 3.17"]}, "curves_in_HSE06": {"columns": "x | Q in u½Å | the cell's energy in eV above its own minimum, of Pd_Si(-2) | of Pd_Si(-3). Brackets mark a point that the curve leaves out, as one charge's electrons are changing their state there or before it, and a dash one that wasn't obtained.", "points": ["-0.88 | -5.14 | 2.607 | 3.290", "-0.66 | -3.89 | 1.414 | 2.172", "-0.46 | -2.69 | 0.626 | 1.414", "-0.27 | -1.59 | 0.202 | 0.967", "0.00 | 0.00 | 0.000 | 0.615", "0.17 | 0.98 | 0.056 | 0.498", "0.33 | 1.96 | 0.198 | 0.402", "0.50 | 2.94 | 0.398 | 0.295", "0.67 | 3.92 | 0.653 | 0.173", "0.83 | 4.89 | 0.975 | 0.057", "1.00 | 5.87 | 1.379 | 0.000", "1.28 | 7.52 | 2.350 | 0.322", "1.37 | 8.03 | 2.812 | 0.627", "1.51 | 8.86 | 3.848 | 1.454", "1.63 | 9.58 | (5.213) | 2.672"]}, "host_crystal": {"primitive_cell_Å": ["0.0000 0.0000 -2.9061", "3.8027 -6.5865 0.0000", "-7.6055 0.0000 0.0000"], "supercell_matrix": [[0, 2, 1], [0, 1, -1], [-4, -1, 0]], "nearest_image_Å": 13.2, "means_over_directions_in_r²SCAN": {"optical_permittivity": 4.02, "static_permittivity": 7.75, "mean_longitudinal_optical_phonon_meV": 130}, "masses_of_one_band_and_valley_in_HSE06": {"electron": {"density_of_states": 0.71, "harmonic_mean": 0.47}, "hole": {"density_of_states": 1.0, "harmonic_mean": 0.96}}}, "notes_on_the_results": {"notes_with_values_in_HSE06_unless_they_name_another_method": ["In HSE06, DD-r²SCAN and r²SCAN the level stops moving along the line before it reaches the conduction band. An excited state, which an extended curve may follow, or other motions could still take it there, so this doesn't show that electrons are captured slowly.", "In HSE06 and r²SCAN an atom moves by over 0.6 Å, so one straight vibration describes the change only roughly.", "In DD-r²SCAN and HISS an atom ended over 0.25 Å from its start, so the values are for another structure than HSE06's."]}, "run_times": ["HSE06 relaxation and search for lower electronic states in our DFT code, 3 runs (168 atoms): 20 to 40 s each on one H200.", "HSE06 in our DFT code: both charges' relaxations, the points of both curves, and the searches for lower electronic states (168 atoms): 232 s on one H200.", "HSE06 relaxation of the perfect supercell, and band edges in the primitive cell, in our DFT code (168 atoms): 27 s on one H200.", "HSE06 electron–phonon couplings with the band edges in our DFT code (168 atoms): 116 s on one H200.", "DD-r²SCAN in our DFT code: both charges' relaxations, the points of both curves, and the searches for lower electronic states (168 atoms): 255 s on one H200.", "DD-r²SCAN relaxation of the perfect supercell, and band edges in the primitive cell, in our DFT code (168 atoms): 17 s on one H200.", "HISS in our DFT code: both charges' relaxations, the points of both curves, and the searches for lower electronic states (168 atoms): 300 s on one H200.", "HISS relaxation of the perfect supercell, and band edges in the primitive cell, in our DFT code (168 atoms): 37 s on one H200.", "r²SCAN in our DFT code: both charges' relaxations, the points of both curves, and the searches for lower electronic states (168 atoms): 663 s on 32 vCPUs (AMD EPYC).", "r²SCAN relaxation of the perfect supercell, and band edges in the primitive cell, in our DFT code (168 atoms): 12 s on 32 vCPUs (AMD EPYC)."]}